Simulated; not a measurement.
{"molecule": "MeSO3H", "what": "The cross section and rate for the ionisation of methanesulfonic acid by electrons, with its polarisability, in the gas", "formula": "CH4O3S", "smiles": "CS(O)(=O)=O", "about": "Each species is calculated as one molecule in vacuum, in its lowest form found. Molecules are chosen to fill series, and some have never been made.", "series": ["The ions of the sulfonic acids RSO3H, in the gas"], "method": {"structure": "The lowest form found of the neutral, a singlet, from starts that the learned potential OrbMol-v2 proposed. It was relaxed in ωB97X-D3(BJ), in PySCF.", "cross_section": "The binary-encounter-Bethe (BEB) model of Kim and Rudd (Phys. Rev. A 50, 3954), a formula with no fitted constant, on the binding and kinetic energies of Hartree–Fock orbitals from PySCF 2.15.1. Those are in def2-TZVP. The level with the largest share (84%) of the orbital that ωB97X-D3(BJ)'s ion lacks is moved to ωB97M-V's vertical ionisation energy, as is any that lies above that, and the others keep Hartree–Fock's energies, which are often too deep. The rates depend strongly on those levels, so they're rougher than the peak. It's the total over all the ions that a collision gives, but leaves out excitation followed by autoionisation. Orbitals of like energies are listed together. Atoms beyond Ne have that basis uncontracted, and SBKJC core potentials, after Huo and Kim (Chem. Phys. Lett. 319, 576). Ionisation from those cores is left out.", "on_G₀W₀'s_levels": "The same sum, on ωB97X-D3(BJ)'s orbitals in that basis, with their binding energies from PySCF's G₀W₀ (density-fitted, by analytic continuation), and with no level moved. Each estimates a band of the photoelectron spectrum, without spin–orbit coupling, though beyond about 20 eV a real band often breaks up into satellites. Levels that DFT puts deeper than 40 eV only keep DFT's energies, and are marked so. A level's make-up is Löwdin's, in the free atoms' orbitals.", "dipole_and_polarisability": "ωB97M-V without its VV10 term, in PySCF, with all electrons in x2c-TZVPPall and diffuse functions. The polarisability is the electronic part alone, from the dipole in small static fields."}, "checks_against_measurements": ["On 13 measured peak cross sections of main-group molecules (etchants, CO2 and halides of Si, Ga, Ge and Sn), BEB on Hartree–Fock's levels is off by a mean of 1.54 Å² (20.6%), and it misses the limits that were set beforehand (20% in values, 50% in their differences, and 85% of those with the right sign). Its mean signed error is -9.8%, and its largest is 3.71 Å². Its differences between related molecules are 38% off, and 10 of the 11 that are clearly not zero have the right sign. On those 13, BEB on G₀W₀'s levels is off by 22.7%, and misses the limits too. On 7 more (alcohols, oxides of nitrogen and C2H2), which are too few to judge, the two are off by 12.5% and 20.6%, or 16.1% and 19.5% with a rough value for SiMe4.", "The rates, and the cross sections away from the peak, aren't checked.", "On 240 measured photoelectron bands up to 20 eV, of 50 small closed-shell molecules with no metal (matched in order), G₀W₀ is off by a mean of 0.24 eV (1.6%) and at most 1.0 eV, which passes the limit of 3% that was set beforehand. On 58 measured first bands of closed shells, many with heavy atoms, G₀W₀ is off by a mean of 0.15 eV (1.3%) and at most 0.5 eV, which passes the limit of 3% that was set beforehand. Radicals' aren't checked.", "On 16 measured polarisabilities (of hydrides, halides, three metallocenes and OsO4), ωB97M-V is off by a mean of 0.31 Å³ (3.6%), which passes the limit of 6% that was set beforehand, as do its trends. It had no case like this one, so this counts as unchecked."], "vertical_ionisation_energy_eV": {"ωB97M-V": 11.73, "PBE0-D3(BJ)": 11.52, "r²SCAN-D4": 11.31, "B2GP-PLYP-D3(BJ)": 11.93, "CCSD(T)": 11.87}, "Hartree–Fock_orbitals_[binding_eV,kinetic_eV,electrons]": [[13.3, 60.5, 2, "moved to the ionisation energy"], [13.4, 57.9, 2], [13.9, 60.3, 2], [14.5, 60.4, 2], [15.7, 56.3, 2], [16.8, 41.4, 2], [17.0, 34.7, 2], [17.7, 49.0, 2], [19.0, 50.6, 2], [19.4, 44.8, 2], [20.6, 49.8, 2], [23.8, 47.1, 2], [28.8, 36.3, 2], [37.2, 72.0, 2], [38.1, 71.6, 2], [41.4, 52.1, 2], [307.0, 435.8, 2], [560.2, 794.4, 6]], "BEB_cross_section_Å²": {"12 eV": 0.0157, "15 eV": 0.331, "20 eV": 1.66, "30 eV": 4.58, "50 eV": 7.61, "70 eV": 8.71, "100 eV": 9.02, "200 eV": 7.77, "500 eV": 4.85, "1000 eV": 3.01}, "its_peak": {"eV": 96, "Å²": 9.02}, "BEB_rate_coefficient_for_Maxwellian_electrons_m³_per_s": {"kT = 2 eV": {"value": 5.2e-17, "with_the_methods'_highest_and_lowest_ionisation_energies": [4.9e-17, 5.9e-17]}, "kT = 3 eV": {"value": 6.5e-16, "with_the_methods'_highest_and_lowest_ionisation_energies": [6.3e-16, 7e-16]}, "kT = 5 eV": {"value": 6.2e-15, "with_the_methods'_highest_and_lowest_ionisation_energies": [6.1e-15, 6.4e-15]}, "kT = 10 eV": {"value": 4.4e-14, "with_the_methods'_highest_and_lowest_ionisation_energies": [4.3e-14, 4.5e-14]}}, "on_G₀W₀'s_levels": {"G₀W₀_levels_[binding_eV,kinetic_eV,electrons,make-up]": [[11.9, 65.5, 2, "94% O 2p"], [12.4, 59.9, 4, "82% O 2p"], [13.1, 61.8, 2, "87% O 2p"], [14.0, 59.4, 2, "91% O 2p"], [15.4, 53.7, 2, "57% O 2p"], [15.9, 36.2, 2, "45% C 2p, 25% H 1s"], [16.3, 39.8, 2, "36% C 2p, 31% O 2p"], [17.1, 48.7, 2, "50% O 2p"], [17.5, 47.4, 2, "50% O 2p, 20% S 3p"], [18.7, 46.6, 2, "40% O 2p"], [21.7, 47.7, 2, "43% O 2p"], [25.4, 37.8, 2, "41% C 2s, 23% H 1s"], [31.8, 72.7, 2, "67% O 2s, 27% S 3p"], [32.8, 72.0, 2, "70% O 2s"], [35.6, 49.4, 2, "49% O 2s, 30% S 3s"], [280.9, 435.4, 2, "99% C 1s", "DFT's"], [523.6, 793.8, 6, "100% O 1s", "DFT's"]], "BEB_cross_section_Å²": {"12 eV": 0.00261, "15 eV": 0.586, "20 eV": 2.41, "30 eV": 5.73, "50 eV": 9.03, "70 eV": 10.1, "100 eV": 10.3, "200 eV": 8.78, "500 eV": 5.42, "1000 eV": 3.35}, "its_peak": {"eV": 91, "Å²": 10.4}, "BEB_rate_coefficient_for_Maxwellian_electrons_m³_per_s": {"kT = 2 eV": 8.2e-17, "kT = 3 eV": 9.7e-16, "kT = 5 eV": 8.5e-15, "kT = 10 eV": 5.5e-14}, "agreement": "Its first level, at 11.95 eV, is 2% above ωB97M-V's vertical ionisation energy. Its peak is 15% above that on Hartree–Fock's levels, and its rate at kT = 3 eV is 48% above theirs."}, "in_ωB97M-V": {"dipole_moment_D": 3.79, "mean_polarisability_Å³": 6.54}, "atoms_in_ωB97X-D3(BJ)_Å": "C 0.000 0.000 0.000; S 1.703 -0.327 -0.314; O 2.072 0.879 -1.298; O 2.456 -0.131 0.888; O 1.801 -1.531 -1.065; H -0.359 -0.805 0.641; H -0.091 0.961 0.504; H -0.533 -0.003 -0.949; H 2.662 1.480 -0.823", "run_times": ["ωB97X-D3(BJ) relaxations of a neutral species, with its vibrations, and its single points in four functionals and with spin–orbit coupling, and its ions at that structure, its Hartree–Fock orbitals and its dipole in small fields, in PySCF (9 atoms): 514 s on 4 vCPUs (AMD EPYC).", "ωB97X-D3(BJ) single points of a neutral and its cation, with the neutral's Hartree–Fock orbitals and G0W0 levels, in PySCF (9 atoms): 41 s on 4 vCPUs (AMD EPYC)."]}